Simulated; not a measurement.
{"formula": "FeSeO4", "space_group": "Pmn2_1", "property": "relaxed structure and formation energy", "method": {"name": "r²SCAN+U (U = 2.5 eV on Fe)", "program": "dft", "known_error": "On oxides and halides with a U in our tests, it missed measured formation enthalpies by 0.03 eV per atom and volumes by 1% on average. Its competing phases and elements may have used any of our builds. Put on one zero, their energies agreed within 0.13 meV per atom in nine of ten, but about one magnetic run in fifty ended in another state."}, "notes": ["A learned potential took the relaxation's first steps, and DFT finished it. No distortion of lower symmetry was looked for, except any that an order of spins or orbitals brings, so the crystal may be unstable against one.", "The hull is built from a list of measured and predicted phases of these elements, in the same method. Most of those were relaxed by a learned potential and then loosely by DFT, which in a few left the potential's cell as it was.", "The energies of the metals with a U, and of O₂, F₂ and Cl₂, each have a shift that is fitted to measured formation enthalpies.", "A label such as O1 counts that element's sites, in the structure's order.", "The formation energy is relative to Fe's fitted energy, trigonal Se and O₂'s fitted energy.", "Its gap is called direct or indirect in the zone of the magnetic cell, which is twice as large as the crystal's primitive cell and folds its bands.", "In our tests on oxides, the gap in r²SCAN with a U missed measured ones by 0.5 eV on average, and was about as often too wide as too narrow.", "r²SCAN+U can choose the wrong magnetic order, or give one to a crystal that really has none."], "caution": "Some of these results are doubtful; see the notes after them.", "values": {"formation_energy_eV_per_atom": -1.067, "energy_above_hull_meV_per_atom": 116, "band_gap_eV": 2.09, "gap_is_direct": true, "least_direct_gap_eV": 2.09, "density_g_per_cm3": 4.51, "volume_Å3_per_atom": 12.2, "magnetic_order": "antiferromagnetic", "kind_of_order_is_decided_in_this_method": true, "net_moment_μB_per_formula_unit": 0.0, "dimensions_of_bonding": 3, "is_polar": true, "nearest_neighbours_Å": {"Se–O": 1.62, "Fe–O": 2.07}, "neighbours": {"Fe": "6 O at 2.07 to 2.29 Å [FeO₆ octahedron, uneven bonds, angles 68 to 117°]", "Se": "4 O (1 at 1.62, 1 at 1.63 and 2 at 1.68 Å) [SeO₄ tetrahedron, angles 100 to 113°]", "O1": "1 Se at 1.62 Å and 1 Fe at 2.14 Å (Se–O–Fe 148°)", "O2": "1 Se at 1.63 Å and 1 Fe at 2.17 Å (Se–O–Fe 125°)", "O3": "1 Se at 1.68 Å and 2 Fe at 2.07 and 2.29 Å"}, "shortest_distances_of_other_pairs_Å": {"Fe–Fe": 3.95}, "lowest_mixture_of_other_formulas": [{"formula": "Fe2(SeO4)3", "space_group": "P2_1/c", "share_of_atoms": 0.472, "formation_energy_eV_per_atom": -1.024, "structure_is_from": "the Materials Project"}, {"formula": "Fe2O(SeO3)2", "space_group": "Pccn", "share_of_atoms": 0.458, "formation_energy_eV_per_atom": -1.267, "structure_is_from": "the Materials Project"}, {"formula": "Fe2O3", "space_group": "R-3c", "share_of_atoms": 0.069, "formation_energy_eV_per_atom": -1.703, "structure_is_from": "the Materials Project"}], "energy_above_that_mixture_meV_per_atom": 116}, "structure": {"cell": {"a": 6.103, "b": 4.963, "c": 4.833}, "sites": [["Fe", "2a", 0, 0.0682, 0], ["Se", "2a", 0, 0.6575, 0.4422], ["O", "2a", 0, 0.3465, 0.3389], ["O", "2a", 0, 0.6883, 0.7784], ["O", "4b", 0.2102, 0.8287, 0.3045]], "relaxed_in": "r²SCAN+U (U = 2.5 eV on Fe)", "before_relaxation": {"source": "a calculated one from the Alexandria database", "space_group": "Pmn2_1", "cell": {"a": 6.193, "b": 5.054, "c": 4.923}, "sites": [["Fe", "2a", 0, 0.0677, 0], ["Se", "2a", 0, 0.6607, 0.4385], ["O", "2a", 0, 0.3503, 0.3355], ["O", "2a", 0, 0.6911, 0.7741], ["O", "4b", 0.2105, 0.8327, 0.3004]]}}, "notes_on_the_results": {"notes": ["Through its 6 O, Fe shares an edge with 1 Se, and corners with 4 Fe (Fe–O–Fe 130°) and 4 Se. Through its 4 O, Se shares an edge with 1 Fe, and corners with 4 Fe.", "Another structure of this formula, one from the Materials Project in space group Cmcm, lies 40 meV per atom below the crystal. That structure has a formation energy of −1.106 eV per atom and 12.6 Å³ per atom, and is listed with 12 atoms in its primitive cell. On its own mesh of k-points, that structure's gap is 2.0 eV in r²SCAN+U (a full calculation may find another magnetic order, and a gap that differs by about 1 eV).", "Occupations of the d shells' natural orbitals, out of 1 for each spin, with U = 2.5 eV on Fe: Fe, majority 1.00 × 2, 0.99 × 3 and minority 0.98, 0.08 × 2, 0.04, 0.03.", "The electrons with a U may settle in several states, and this is the lowest that a search found in this cell."]}, "run_times": {"relaxation_and_ground_state": ["The learned potential PET-OMat, first guess at the structure, which DFT may not use (12 atoms): 10 s on 4 vCPUs (AMD EPYC).", "r²SCAN+U single point, 19 runs: from 7 s (12 atoms, 72 k-points, light settings) to 44 s (12 atoms, 240 k-points, spin-polarised) on 4 vCPUs (AMD EPYC), summing to 6.2 min.", "r²SCAN+U single point (24 atoms, 120 k-points, spin-polarised): 22 s on 16 vCPUs (AMD EPYC).", "r²SCAN+U search for the lowest filling of the orbitals, 2 runs (spin-polarised, light settings): 19 s (24 atoms, 12 k-points) and 68 s (12 atoms, 3×3×3 k-mesh) on 4 vCPUs (AMD EPYC).", "r²SCAN+U relaxation (12 atoms, 72 k-points, spin-polarised, 7 steps): 15 s on 16 vCPUs (AMD EPYC).", "r²SCAN+U single point with band energies, 2 runs (24 atoms, 120 k-points, spin-polarised): 20 s (bands at 4 k-points) and 41 s (bands at 72 k-points) on 16 vCPUs (AMD EPYC).", "Together these used 57 vCPU-minutes."]}}